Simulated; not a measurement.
{"material": "amorphous SiO₂/largely crystalline HfO₂ with an oxide layer of 75% P and 25% In", "family": "dipole layers between amorphous silica and largely crystalline hafnia", "design": {"dopant": "P", "codopant": "In", "share": 25}, "added_cations_1e14_per_cm2": {"In": 1.81, "P": 5.44}, "method": "Learned potentials made this structure. NEP89 quenched the two films, and PET-MAD relaxed them, and then, with every mass set to 25 u, melted the middle of the stack at 5000 K, held it at 3200 K for 4.5 ps, cooled it to 1400 K in 9 ps and then to 100 K, and relaxed it. r²SCAN at 500 eV (PAW, Γ point, dipole correction) then relaxed it for up to 12 steps, towards 0.12 eV/Å. Atoms tagged 0 stayed where the potentials put them, and those tagged 2 moved as one body. The undoped stacks' and crystalline oxides' values were calculated beforehand in the DFT code, with the same PAW files. A threshold shift is the vacuum step of a blank, which is the same stack with a layer of HfO₂, less this stack's. In trials with P alone, no chain of bonds joined the silica to the hafnia in 3 of 16 cells. The shift of such a cell is that of two separate faces with the oxide between them, and not of a bonded gate stack.", "check_against_measurements": "This method missed its check: for six elements, differences between mean shifts were 0.32 V off, where 0.25 was allowed and predicting no change gives 0.44. That supports a large change's direction, and not its size. The other quantities are unchecked. No measured shift was compared for In. No measured shift was compared for P.", "limits": "There is no silicon channel, gate metal or fixed charge, and the layer was put at the interface by hand. The potentials have no explicit long-range electrostatics. PET-MAD's energies favour large dipoles more than r²SCAN's do, so it probably exaggerates differences between layers. The slab's free faces can set its gap. The melt's height is fixed by an assumed volume for each oxide, which the added thickness mostly repeats.", "note": "This is one small glass. Its step scatters from glass to glass by 0.6 to 1.2 V, depending on the layer, so only the mean of many is a prediction. A state's shares are as the DFT code divides it among the atoms, and another division would give other shares.", "zero_of_the_shifts": "The blank only adds HfO₂ to HfO₂, which should shift nothing, yet its vacuum step lies 0.26 ± 0.05 V from that of the stack with no layer, for an unknown cause. So the zero of these shifts is unsure by about that much, and those from the blank were mostly more negative than the measured ones.", "threshold_shift_of_all_cells_V": {"mean": -0.354, "standard_error": 0.098, "cells": 124, "mean_from_the_stack_with_no_layer": -0.081}, "r2SCAN": {"vacuum_step_hafnia_less_silica_eV": -1.198, "slab_gap_eV": 3.41, "highest_filled_state_shares": {"Si": 0.0, "O": 0.94, "Hf": 0.06, "P": 0.0, "In": 0.0}, "lowest_empty_state_shares": {"Si": 0.04, "O": 0.51, "Hf": 0.01, "P": 0.03, "In": 0.42}, "threshold_shift_V": -0.654, "largest_force_left_eV_per_angstrom": 0.1, "dopants": {"In": {"effective_coordination_number": 4.27, "oxygen_bond_angstrom": 2.072, "share_of_its_oxygens_on_Si": 0.62, "share_of_its_oxygens_on_Hf": 0.12}, "P": {"effective_coordination_number": 3.93, "oxygen_bond_angstrom": 1.538, "share_of_its_oxygens_on_Si": 0.09, "share_of_its_oxygens_on_Hf": 0.74}}, "Si_O_Si_bridges": 44, "oxygens_on_one_Si": 8, "O_O_bonds": 0}, "structure_from_the_learned_potentials": {"cell_angstrom": [10.5, 10.5, 30.0], "elements": "Si Si Si O O O O O Si O O O O O O O O O Si O Si O O O Si O O O O O Si O Si O O Si Si O Si Si Si O O O Si O O O Si O O Si O Si Si O O O O O O O O Si O O O Si Si O Si Si Hf O O Hf Hf O Hf O O O O O O Hf O Hf O Hf Hf O O Hf Hf O O O O Hf O O Hf O O O O Hf Hf Hf O Hf O O O O O Hf O O O O O Hf O Hf Hf O Hf O O O Hf O Hf O O O O O Hf O O O P O O O In P O O In O O O O O P O O O P O P O O O O P", "tags": "10100011001001011011010010101011010110001111011001101101000110010101100012212221222112122222121212221112112111221111212111212122111122222121112111111111111111111111111111", "positions_angstrom": [[6.175, 7.441, 11.269], [5.356, 6.507, 5.865], [5.656, 1.376, 9.137], [4.18, 5.397, 5.704], [1.628, 4.806, 5.632], [1.114, 8.47, 7.799], [4.738, 1.778, 10.415], [4.368, 4.214, 12.851], [8.049, 5.33, 6.077], [6.78, 2.412, 8.53], [9.657, 1.771, 13.182], [6.089, 2.103, 6.013], [2.906, 4.525, 7.928], [3.292, 10.139, 11.196], [0.042, 10.028, 6.0], [8.556, 3.795, 11.828], [4.971, 6.701, 12.108], [6.75, 5.894, 5.271], [2.889, 5.584, 9.144], [2.045, 0.742, 14.744], [1.043, 8.726, 6.207], [5.608, 7.704, 9.759], [2.514, 9.02, 5.647], [9.442, 9.755, 8.333], [0.614, 1.072, 9.568], [4.476, 9.098, 7.551], [6.446, 8.979, 11.763], [7.927, 3.803, 6.585], [0.988, 10.424, 12.365], [8.487, 1.21, 6.782], [8.735, 5.322, 11.224], [0.778, 9.938, 9.813], [0.017, 8.71, 8.957], [10.151, 5.956, 11.828], [3.513, 2.834, 5.991], [2.136, 9.348, 12.058], [8.942, 2.194, 11.738], [0.571, 7.324, 5.546], [4.574, 1.642, 6.364], [4.758, 7.742, 8.385], [3.309, 1.26, 10.974], [7.607, 1.211, 11.693], [6.51, 0.058, 9.627], [3.212, 2.026, 12.425], [0.358, 5.767, 5.985], [2.046, 1.702, 10.05], [1.474, 7.981, 11.41], [5.62, 6.753, 7.447], [9.351, 6.058, 8.511], [1.467, 5.766, 9.922], [8.902, 5.015, 9.638], [4.083, 9.208, 5.97], [3.914, 5.092, 10.329], [1.179, 6.378, 11.409], [9.804, 0.37, 7.204], [9.75, 7.383, 9.387], [4.896, 7.964, 5.246], [0.142, 5.61, 7.606], [4.504, 1.344, 7.969], [8.802, 9.544, 11.09], [9.931, 1.817, 10.472], [0.369, 1.413, 7.909], [4.37, 0.25, 5.546], [3.913, 5.483, 11.915], [9.456, 5.36, 5.25], [2.806, 8.969, 13.536], [3.315, 7.041, 8.551], [1.898, 9.681, 14.692], [7.325, 10.186, 11.012], [8.207, 6.273, 7.397], [3.06, 4.377, 6.305], [7.349, 2.369, 6.993], [6.922, 8.543, 18.513], [9.886, 5.205, 24.698], [6.39, 8.012, 24.754], [8.418, 9.344, 20.963], [1.14, 9.163, 24.322], [9.888, 10.455, 24.699], [8.137, 3.912, 24.327], [7.934, 10.159, 19.194], [1.138, 7.693, 22.932], [1.136, 5.168, 22.74], [2.887, 5.205, 24.694], [10.417, 8.777, 20.802], [6.32, 1.23, 21.014], [2.888, 1.329, 23.224], [3.638, 5.229, 16.625], [8.14, 9.162, 24.327], [6.385, 2.762, 24.754], [6.387, 1.326, 23.229], [1.137, 3.913, 24.322], [8.136, 2.441, 22.94], [6.299, 6.119, 21.098], [2.889, 6.579, 23.224], [8.207, 5.54, 20.533], [4.646, 10.418, 22.741], [5.03, 8.932, 18.994], [2.889, 8.015, 24.749], [4.643, 5.169, 22.742], [4.638, 3.913, 24.324], [3.746, 3.683, 20.524], [2.865, 6.63, 21.054], [0.996, 10.471, 20.553], [8.139, 7.692, 22.938], [6.41, 9.058, 21.141], [7.653, 6.904, 17.547], [8.137, 5.166, 22.744], [3.5, 9.621, 17.762], [0.178, 8.092, 16.25], [5.698, 1.763, 16.331], [4.64, 7.693, 22.936], [9.886, 1.327, 23.227], [2.694, 1.072, 21.084], [6.507, 1.87, 18.121], [5.834, 3.978, 16.444], [10.067, 6.232, 21.054], [8.137, 10.416, 22.744], [2.949, 2.362, 19.382], [6.387, 5.203, 24.701], [9.701, 0.828, 20.987], [4.645, 2.382, 14.508], [7.48, 6.391, 11.401], [1.136, 10.418, 22.74], [7.763, 1.876, 19.566], [9.891, 8.014, 24.75], [4.997, 10.302, 20.678], [4.642, 9.163, 24.325], [1.136, 2.442, 22.933], [1.1, 7.212, 20.049], [1.27, 3.341, 18.634], [1.17, 0.978, 18.64], [2.044, 9.009, 19.432], [6.389, 6.576, 23.228], [4.638, 2.443, 22.935], [9.887, 6.578, 23.226], [6.388, 10.453, 24.703], [2.889, 10.455, 24.693], [7.694, 3.675, 20.286], [2.886, 2.765, 24.748], [4.46, 0.258, 16.494], [4.458, 5.47, 20.602], [9.468, 2.203, 18.499], [9.888, 2.764, 24.751], [8.081, 7.6, 19.918], [9.084, 6.371, 17.657], [3.986, 0.672, 19.041], [9.115, 5.191, 18.591], [7.463, 0.911, 15.684], [0.756, 2.207, 14.441], [3.653, 3.002, 13.564], [9.583, 6.319, 16.199], [10.19, 7.426, 18.238], [9.599, 9.904, 12.949], [8.075, 9.431, 14.294], [2.346, 3.512, 14.18], [9.263, 9.633, 16.477], [0.398, 2.284, 16.491], [5.119, 5.194, 18.625], [4.744, 4.374, 17.394], [4.016, 3.044, 17.721], [2.262, 6.196, 18.559], [0.395, 8.938, 14.43], [0.386, 2.24, 18.0], [6.843, 9.197, 16.559], [2.82, 6.486, 17.156], [1.699, 6.666, 16.16], [3.814, 7.629, 17.187], [2.373, 5.791, 12.355], [1.938, 9.261, 16.32], [7.918, 9.926, 15.74]]}, "structure_after_r2SCAN": {"cell_angstrom": [10.5, 10.5, 30.0], "elements": "Si Si Si O O O O O Si O O O O O O O O O Si O Si O O O Si O O O O O Si O Si O O Si Si O Si Si Si O O O Si O O O Si O O Si O Si Si O O O O O O O O Si O O O Si Si O Si Si Hf O O Hf Hf O Hf O O O O O O Hf O Hf O Hf Hf O O Hf Hf O O O O Hf O O Hf O O O O Hf Hf Hf O Hf O O O O O Hf O O O O O Hf O Hf Hf O Hf O O O Hf O Hf O O O O O Hf O O O P O O O In P O O In O O O O O P O O O P O P O O O O P", "tags": "10100011001001011011010010101011010110001111011001101101000110010101100012212221222112122222121212221112112111221111212111212122111122222121112111111111111111111111111111", "positions_angstrom": [[6.178, 7.422, 11.261], [5.356, 6.507, 5.865], [5.655, 1.37, 9.126], [4.18, 5.397, 5.704], [1.628, 4.806, 5.632], [1.114, 8.47, 7.799], [4.747, 1.746, 10.419], [4.312, 4.165, 12.842], [8.049, 5.33, 6.077], [6.78, 2.412, 8.53], [9.586, 1.739, 13.132], [6.089, 2.103, 6.013], [2.906, 4.525, 7.928], [3.276, 10.116, 11.186], [0.042, 10.028, 6.0], [8.539, 3.786, 11.798], [5.0, 6.658, 12.118], [6.75, 5.894, 5.271], [2.897, 5.581, 9.146], [1.759, 0.654, 14.836], [1.043, 8.726, 6.207], [5.597, 7.681, 9.759], [2.514, 9.02, 5.647], [9.442, 9.755, 8.333], [0.613, 1.068, 9.551], [4.476, 9.098, 7.551], [6.432, 8.972, 11.723], [7.927, 3.803, 6.585], [0.957, 10.431, 12.342], [8.487, 1.21, 6.782], [8.74, 5.313, 11.214], [0.776, 9.937, 9.811], [0.017, 8.71, 8.957], [10.16, 5.935, 11.823], [3.513, 2.834, 5.991], [2.098, 9.349, 12.036], [8.909, 2.186, 11.688], [0.571, 7.324, 5.546], [4.574, 1.642, 6.364], [4.758, 7.742, 8.385], [3.296, 1.229, 10.923], [7.582, 1.196, 11.602], [6.484, 0.023, 9.559], [3.095, 2.025, 12.335], [0.358, 5.767, 5.985], [2.065, 1.68, 9.973], [1.455, 7.976, 11.379], [5.62, 6.753, 7.447], [9.351, 6.058, 8.511], [1.474, 5.752, 9.921], [8.918, 5.004, 9.629], [4.083, 9.208, 5.97], [3.923, 5.082, 10.326], [1.184, 6.371, 11.4], [9.804, 0.37, 7.204], [9.753, 7.38, 9.381], [4.896, 7.964, 5.246], [0.142, 5.61, 7.606], [4.504, 1.344, 7.969], [8.774, 9.521, 10.978], [9.937, 1.821, 10.45], [0.369, 1.413, 7.909], [4.37, 0.25, 5.546], [3.916, 5.466, 11.913], [9.456, 5.36, 5.25], [2.704, 8.972, 13.54], [3.315, 7.041, 8.551], [1.68, 9.599, 14.647], [7.3, 10.162, 10.942], [8.207, 6.273, 7.397], [3.06, 4.377, 6.305], [7.349, 2.369, 6.993], [6.605, 8.341, 18.187], [9.487, 4.988, 24.529], [5.99, 7.795, 24.584], [7.994, 9.096, 20.793], [0.74, 8.946, 24.153], [9.489, 10.238, 24.53], [7.738, 3.696, 24.158], [7.514, 9.921, 19.032], [0.739, 7.476, 22.763], [0.737, 4.952, 22.571], [2.488, 4.989, 24.525], [10.009, 8.574, 20.607], [5.978, 0.998, 20.869], [2.489, 1.113, 23.055], [3.291, 5.016, 16.463], [7.741, 8.945, 24.158], [5.986, 2.546, 24.585], [5.988, 1.109, 23.06], [0.738, 3.696, 24.153], [7.736, 2.225, 22.771], [5.924, 5.902, 20.936], [2.49, 6.362, 23.055], [7.827, 5.352, 20.34], [4.247, 10.202, 22.572], [4.765, 8.716, 18.829], [2.49, 7.799, 24.58], [4.244, 4.953, 22.573], [4.239, 3.696, 24.155], [3.446, 3.459, 20.382], [2.465, 6.404, 20.871], [0.594, 10.271, 20.377], [7.739, 7.475, 22.769], [6.026, 8.809, 21.126], [7.327, 6.686, 17.258], [7.738, 4.949, 22.575], [3.211, 9.423, 17.639], [-0.104, 7.905, 16.041], [5.44, 1.567, 16.233], [4.241, 7.477, 22.767], [9.486, 1.11, 23.058], [2.262, 0.894, 20.932], [6.165, 1.638, 18.036], [5.509, 3.781, 16.369], [9.669, 6.044, 20.873], [7.738, 10.2, 22.575], [2.6, 2.156, 19.281], [5.988, 4.986, 24.532], [9.278, 0.632, 20.786], [4.486, 2.238, 14.411], [7.497, 6.391, 11.379], [0.737, 10.202, 22.571], [7.452, 1.662, 19.466], [9.492, 7.798, 24.581], [4.68, 10.05, 20.538], [4.242, 8.946, 24.156], [0.736, 2.225, 22.764], [0.72, 7.015, 19.867], [0.876, 3.178, 18.728], [0.8, 0.82, 18.464], [1.685, 8.812, 19.307], [5.99, 6.36, 23.059], [4.239, 2.227, 22.766], [9.488, 6.361, 23.057], [5.989, 10.236, 24.534], [2.49, 10.239, 24.524], [7.342, 3.485, 20.092], [2.487, 2.548, 24.579], [4.218, 0.036, 16.39], [4.089, 5.264, 20.46], [9.098, 2.029, 18.319], [9.489, 2.548, 24.582], [7.636, 7.387, 19.673], [8.761, 6.182, 17.428], [3.621, 0.441, 18.931], [8.777, 5.019, 18.38], [7.248, 0.817, 15.58], [0.623, 2.22, 14.446], [3.542, 2.956, 13.494], [9.308, 6.129, 15.984], [9.824, 7.27, 18.026], [9.543, 9.916, 12.836], [7.945, 9.434, 14.09], [2.243, 3.468, 14.112], [9.047, 9.514, 16.315], [0.163, 2.388, 16.447], [4.719, 5.01, 18.487], [4.374, 4.163, 17.267], [3.637, 2.84, 17.589], [1.849, 6.039, 18.322], [0.226, 8.801, 14.266], [0.046, 2.141, 17.933], [6.631, 9.044, 16.264], [2.494, 6.3, 16.954], [1.427, 6.5, 15.898], [3.514, 7.416, 17.035], [2.384, 5.806, 12.35], [1.641, 9.078, 16.244], [7.729, 9.845, 15.547]]}, "run_times": ["melt and quench of 2 cells with the learned potential PET-MAD, 64 runs (170 atoms): 2,141 to 4,055 s each on 4 vCPUs (AMD EPYC, Intel Xeon).", "r²SCAN relaxation, 128 runs (170 atoms): 120 to 1,456 s each on 16 vCPUs (AMD EPYC, Intel Xeon).", "HSE06 single point, 4 runs (170 atoms): 403 to 1,291 s each on 16 vCPUs (AMD EPYC, Intel Xeon)."]}